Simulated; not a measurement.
{"formula": "PtTe", "space_group": "R-3m", "property": "electron–phonon coupling and superconductivity", "method": {"name": "Harmonic phonons and their coupling to the electrons by linear response in PBEsol, with spin–orbit coupling, and then the isotropic Eliashberg equations, with an assumed μ* of 0.13, the conventional value (arXiv:cond-mat/9604124), which we take at the phonons' root mean square energy", "program": "dft", "known_error": "In our tests on 11 heavy superconductors it gave 0.4 to 3.4 times the measured transition temperatures, and typically 0.8 times."}, "notes": ["The mesh of phonons stands for a supercell 11 Å wide. The electrons' smearing of 0.4 eV, with which the phonons were calculated, can hide a weak charge-density wave. For the sums over the Fermi surface, the phonons and their coupling were interpolated onto a much denser mesh.", "Our own script gets the gap at 0 K, which is Δ and not 2Δ, from the isotropic transition by Mitrović's fit, the coherence length from that gap, and the penetration depth from λ and the plasma energy, as means over directions for a crystal without defects.", "It's in PBEsol since the DFT code's linear response in r²SCAN doesn't take spin–orbit coupling."], "caution": "Some of these results are doubtful; see the notes after them.", "values": {"electron_phonon_coupling_lambda": 0.46, "lambda_by_the_element_that_moves": {"Pt": 0.25, "Te": 0.21}, "three_lowest_branches_share_of_lambda_percent": 57, "most_strongly_coupled_share_of_the_zone_that_gives_half_of_lambda_percent": 44, "superconducting_temperature_K": 0.41, "superconducting_temperature_at_other_mu_star_K": {"0.10": 0.79, "0.16": 0.18}, "superconducting_temperature_anisotropic_K": 0.43, "superconducting_temperature_by_mcmillans_formula_K": 0.5, "superconducting_temperature_by_allen_and_dynes_formula_K": 0.5, "superconducting_gap_meV": 0.063, "london_penetration_depth_nm": 41, "coherence_length_nm": 1800, "sommerfeld_coefficient_with_phonon_enhancement_mJ_per_K2_per_mol_of_formula_units": 3.3, "states_of_both_spins_at_fermi_level_per_eV_per_atom": 0.47, "plasma_energy_eV": 5.9, "root_mean_square_fermi_speed_1e6_m_per_s": 0.79, "coupling_weighted_logarithmic_mean_phonon_energy_meV": 9.3, "coupling_weighted_root_mean_square_phonon_energy_meV": 12, "lambda_times_mean_square_phonon_energy_meV2": 70, "phonon_energy_below_which_half_of_lambda_lies_meV": 8.6, "highest_phonon_energy_meV": 23}, "measured": ["The measured superconducting critical temperature is 0.57 K, by resistivity, susceptibility and heat capacity, on single crystals (McGuire et al., arXiv:2203.06655, 2022).", "The measured Sommerfeld coefficient is 3 mJ/K² per mole of formula units, from 0.63 to 2.3 K, from the heat capacity, on a single crystal (McGuire et al., arXiv:2203.06655, 2022).", "A measured coefficient includes the enhancement of the electrons' mass by phonons and by spin fluctuations.", "Measured: Sommerfeld coefficient 1.5 mJ/(K² mol of atoms) (from 0.63 to 2.3 K, from the heat capacity, on a single crystal)."], "structure": {"cell": {"a": 3.964, "c": 20.212}, "sites": [["Pt", "6c", 0, 0, 0.1301], ["Te", "6c", 0, 0, 0.4024]], "relaxed_in": "r²SCAN+rVV10", "starting_structure": "a measured one from the Crystallography Open Database"}, "ground_state": {"method": "r²SCAN+rVV10", "program": "dft", "energy_above_hull_meV_per_atom": 0, "magnetic_order": "none"}, "notes_on_the_results": {"notes": ["The values aren't for the structure given, but for the one to which it relaxes again in PBEsol without dispersion forces or spin–orbit coupling, where its volume is 1.9% smaller.", "The anisotropic transition temperature is from equations that let the gap vary over the Fermi surface, and follow the density of states away from the Fermi level. At a quarter of that temperature, the middle 90% of the states at the Fermi level have gaps of 0.055 to 0.075 meV, a spread of 31% of their mean. With a transition under 1 K, that spread is unsure, and isn't among the values.", "With an eighth of the points on the mesh for the Fermi surface, λ comes out 2% lower, and the transition within 0.1 K. The full mesh's density of states is within 3% of the converged one. The phonons' own mesh wasn't refined. At q = (0, 0, 1.5) and q = (0.5, 0, 0.5) in the reciprocal axes of the cell that is given, where a distortion would double the primitive cell, the phonons are merely interpolated, so an instability there could be missed.", "The remaining notes are on the crystal's structure and ground state.", "Learned potentials relaxed some other structures of this formula and put them higher, and DFT didn't calculate them, so one may still be lower."]}, "run_times": {"this_property": ["PBEsol single point (4 atoms, 108 k-points): 4 s on 4 vCPUs (AMD EPYC).", "PBEsol relaxation (4 atoms, 500 k-points, 6 steps): 11 s on 4 vCPUs (AMD EPYC).", "PBEsol relaxation (4 atoms, 2,704 k-points, 6 steps): 11 s on 16 vCPUs (AMD EPYC).", "PBEsol+SOC DFPT electron–phonon coupling with its ground state, Boltzmann resistivity and Eliashberg equations (4 atoms, 432 k-points, 16-point q-mesh, 8,192-point fine k- and q-mesh): 51 min on 60 vCPUs (Intel Xeon).", "Together these used 51 vCPU-hours."]}}